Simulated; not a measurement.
{"material": "amorphous La₂Hf₂O₇", "defect": "C in place of O", "method": "These results are calculated by density functional theory, in the hybrid HSE06 unless a key names another functional. The film is modelled by 6 periodic cells, with no surface, which were chosen from 8 for a low energy and a wide gap. First the learned potential PET-MAD-S 1.6 quenched them from the melt at about 80 K/ps, with springs to keep hot anions from pairing. r²SCAN then aged each by keeping whichever of over 100 local disturbances lowered it, and r²SCAN+rVV10 relaxed it to zero stress. Plain r²SCAN then relaxed its atoms once more. Each site is a random O atom of a cell. The film only relaxes about the defect, and isn't melted or annealed with it, so an impurity that was there during growth may be bonded otherwise. Our plane-wave PAW DFT code relaxed each charge at fixed volume and spin, first in r²SCAN (500 eV) from distorted starts and from the neighbouring charges' structures, and then in HSE06 (450 eV) from the best of those, at Γ. Spin–orbit coupling and zero-point motion are left out. Charged cells have Kumagai and Oba's correction, and vertical levels that of Gake et al., both in our own code, with the film's dielectric constants from perturbation theory in r²SCAN, at Γ in one to three of its cells.", "known_error": "In our tests, mostly on vacancies, H and main-group guests in oxides and nitrides, a site's thermodynamic level in HSE06 moved by 0.05 eV in VASP at the same structures (root mean square), by 0.2 in a cell four times as large, and by 0.2 with 60% more starts, which moved a mean of six sites by 0.1. Most hardly moved, and a few by 1 eV or more. Those starts moved HSE06's vertical levels by 0.4 eV, and formation energies in both HSE06 and r²SCAN by 0.2, apart from two sites in Si₃N₄. Where we compared them, HSE06's gaps of such cells lay from about 1.5 eV under measured ones (SiO₂ and AlN) to about 1 over (Nb₂O₅), so whether a level near an edge is in a real film's gap isn't settled.", "check_against_measurements": "In HSE06, eleven vertical levels in amorphous oxides were 0.9 eV from measured absorption, photoemission and detrapping energies (root mean square), which misses our bar of 0.6, though an absorption also has the attraction that these leave out. The error in a change was 1.2 eV, against 2.1 for predicting none. HSE06's thermodynamic levels in two silicate glasses failed against redox potentials in melts: under 80% of pairs were in order, and changes were worse than predicting none. A melt compensates each charge and these cells don't, and the errors follow the defect's charge, by about 1 eV for each unit.", "definitions": "A level is the Fermi level at which two relaxed charges are equal in energy, whatever barrier lies between them. A vertical level keeps the atoms of its first charge, and has no attraction between electron and hole. Each method's edges are its own highest filled and lowest empty levels of the same cell with nothing added. They can be tail states, and they and the film's own traps can lie on the miscoordinated atoms that a fast quench leaves. U is the level at which a charge gains an electron less that at which it loses one. It is given only at sites where every carrier is on or beside the defect, so its mean needn't be the difference of the mean levels. A carrier counts as spread if under about half of it lies in a sphere of 15 atoms' volume. So small a cell can't hold a shallow, hydrogen-like state. A state with no unpaired electron is spin-restricted. Each method has its own state of each charge, which is the lowest that it found, except that one with a spread carrier has to be 0.7 eV lower to count, and one with a carrier trapped elsewhere 0.5 eV. Charges that weren't tried can be lower, as the film itself can trap further carriers. A bond is any contact within 0.45 Å of the covalent radii's sum that no third atom bridges at over 80°. Formation energies have the Fermi level at the method's own valence edge, and exchange atoms with graphite and O₂ molecules. They leave out what the glass itself gained, where undoing the defect shows a gain. An atom's spin or share is that in its Voronoi cell.", "charges_tried": ["+2", "+1", "0", "−1", "−2"], "site": "1 of 6", "place_angstrom": [3.82, 1.71, 10.62], "bonds_of_the_O_that_was_there_in_r2scan": "Hf at 2.02, Hf at 2.16, La at 2.38 Å", "the_host_cells_atoms_by_number_of_bonds_in_r2scan": {"Hf": {"6": 19, "7": 1}, "La": {"5": 1, "6": 3, "7": 10, "8": 6}, "O": {"3": 19, "4": 50, "5": 1}}, "structure_before_relaxing_made_from_the_r2scan_host": {"lattice_angstrom": [[11.608, 0.095, 0.041], [0.098, 11.899, -0.053], [0.039, -0.054, 11.783]], "positions_angstrom": {"Hf1": [2.3, 10.76, 7.06], "Hf2": [0.79, 4.84, 4.9], "Hf3": [5.36, 8.16, 6.42], "Hf4": [9.33, 5.96, 0.59], "Hf5": [12.0, 3.34, 2.04], "Hf6": [7.18, 4.64, 6.72], "Hf7": [10.53, 9.94, 8.45], "Hf8": [11.01, 7.3, 10.28], "Hf9": [6.46, 11.43, 2.83], "Hf10": [2.31, 1.45, 9.1], "Hf11": [8.48, 4.21, 9.74], "Hf12": [7.86, 10.2, 6.38], "Hf13": [11.11, 9.93, 4.59], "Hf14": [5.86, 2.86, 3.51], "Hf15": [9.37, 4.67, 3.54], "Hf16": [5.29, 5.91, 8.94], "Hf17": [5.64, 5.4, 0.43], "Hf18": [10.75, 1.04, 11.01], "Hf19": [11.95, 11.83, 1.99], "Hf20": [5.27, 2.53, 9.49], "La21": [11.95, 7.47, 2.62], "La22": [5.07, 8.8, 0.74], "La23": [3.11, 9.66, 3.96], "La24": [3.27, 1.43, 1.13], "La25": [8.85, 1.22, 4.67], "La26": [11.21, 3.37, 7.79], "La27": [3.75, 5.93, 3.11], "La28": [5.24, 10.35, 9.31], "La29": [2.32, 4.95, -1.04], "La30": [9.91, 7.21, 6.02], "La31": [0.83, 1.23, 5.16], "La32": [8.38, 0.95, 8.76], "La33": [7.75, 7.97, 9.56], "La34": [5.32, 0.71, 6.45], "La35": [3.8, 4.11, 6.44], "La36": [8.78, 10.27, 12.15], "La37": [7.78, 2.22, 0.89], "La38": [1.71, 7.23, 7.32], "La39": [1.63, 10.26, 10.71], "La40": [7.38, 8.02, 3.5], "O41": [5.92, 3.92, 1.78], "O42": [-0.69, 1.63, 12.9], "O43": [8.58, 3.53, 7.79], "O44": [11.54, 5.56, 6.75], "O45": [3.67, 5.67, 0.75], "O46": [4.19, 15.46, 3.96], "O47": [1.38, 4.94, 2.91], "O48": [5.87, 10.18, 6.88], "O49": [4.84, 4.4, 10.46], "O50": [5.62, 1.35, 1.9], "O51": [7.48, 5.73, 8.66], "O52": [8.1, 0.23, 2.09], "O53": [2.48, 5.85, 5.37], "O54": [5.7, 3.97, 8.1], "O55": [7.17, 2.68, 10.26], "O56": [1.06, -1.17, 5.42], "O57": [7.46, 10.51, 4.42], "O58": [8.72, 0.52, 11.18], "O59": [1.48, 3.27, 9.17], "O60": [9.97, 2.69, 9.98], "O61": [3.13, 11.29, 8.85], "O62": [11.04, 11.21, 0.35], "O63": [1.2, 12.61, 10.5], "O64": [1.77, 3.29, 0.6], "O65": [10.79, 6.0, 4.16], "O66": [0.92, 9.56, 8.04], "O67": [3.4, 5.74, 8.36], "O68": [8.04, 3.09, 3.33], "O69": [9.97, 9.96, 6.36], "O70": [3.36, 8.91, 6.64], "O71": [5.82, 6.83, 1.88], "O72": [8.41, 5.35, 5.27], "O73": [10.23, 4.37, 1.59], "O74": [0.47, -2.08, 2.81], "O75": [10.11, 7.82, 8.42], "O76": [3.9, 2.15, 7.91], "O77": [10.5, -0.09, 9.21], "O78": [8.98, 7.74, 11.55], "O79": [10.99, 9.3, 10.36], "O80": [1.21, 6.81, 9.69], "O81": [12.95, 1.63, 2.8], "O82": [5.53, 7.96, 8.49], "O83": [10.8, 11.91, 3.81], "O84": [3.54, 11.6, 5.65], "O85": [11.29, 6.77, 0.47], "O86": [1.33, 0.75, 7.48], "O87": [7.07, 9.62, 1.88], "O88": [7.77, 0.34, 6.58], "O89": [7.76, 4.86, -0.12], "O90": [0.42, 8.12, 5.25], "O91": [6.01, 0.71, 8.83], "O92": [3.73, 9.47, 10.88], "O93": [9.95, 5.5, 10.23], "O94": [1.49, 3.3, 5.99], "O95": [6.71, 9.75, -0.85], "O96": [11.01, 3.4, 4.01], "O97": [6.22, 1.01, 4.32], "O98": [8.61, 6.21, 2.43], "O99": [5.6, 6.07, 6.63], "O100": [8.39, 10.16, 8.48], "O101": [2.1, 11.41, 1.05], "O102": [6.24, 3.32, 5.58], "O103": [7.49, 8.18, 6.09], "O104": [-1.85, 8.52, 3.77], "O105": [2.62, 7.84, 2.62], "O106": [5.87, 6.81, 10.77], "O107": [10.42, 1.79, 6.3], "O108": [4.63, 10.61, 2.49], "O109": [5.01, 8.07, 4.44], "C110": [3.82, 1.71, 10.62]}}, "gap_in_hse06_ev": 5.25, "gap_in_r2scan_ev": 4.15, "levels": [{"charges": "+2/+1", "above_valence_edge_in_hse06_ev": 2.88, "below_conduction_edge_in_hse06_ev": 2.37, "above_valence_edge_in_r2scan_ev": 2.05}, {"charges": "+1/0", "above_valence_edge_in_hse06_ev": 3.34, "below_conduction_edge_in_hse06_ev": 1.9, "above_valence_edge_in_r2scan_ev": 2.5}, {"charges": "0/−1", "above_valence_edge_in_hse06_ev": 2.65, "below_conduction_edge_in_hse06_ev": 2.6, "above_valence_edge_in_r2scan_ev": 1.89, "notes_on_hse06": ["Here neither charge is the lowest anywhere in the gap."]}, {"charges": "−1/−2", "above_valence_edge_in_hse06_ev": 2.98, "below_conduction_edge_in_hse06_ev": 2.27, "above_valence_edge_in_r2scan_ev": 2.3}, {"charges": "+1/−1", "above_valence_edge_in_hse06_ev": 3.0, "below_conduction_edge_in_hse06_ev": 2.25, "above_valence_edge_in_r2scan_ev": 2.2}, {"charges": "+1/−2", "above_valence_edge_in_hse06_ev": 2.99, "below_conduction_edge_in_hse06_ev": 2.26, "above_valence_edge_in_r2scan_ev": 2.23}], "vertical_levels": [{"from_charge": "+2", "to_charge": "+1", "above_valence_edge_in_hse06_ev": 4.11, "below_conduction_edge_in_hse06_ev": 1.13}, {"from_charge": "+1", "to_charge": "+2", "above_valence_edge_in_hse06_ev": 1.59, "below_conduction_edge_in_hse06_ev": 3.65}, {"from_charge": "+1", "to_charge": "0", "above_valence_edge_in_hse06_ev": 4.5, "below_conduction_edge_in_hse06_ev": 0.75}, {"from_charge": "0", "to_charge": "+1", "above_valence_edge_in_hse06_ev": 0.87, "below_conduction_edge_in_hse06_ev": 4.38}, {"from_charge": "0", "to_charge": "−1", "above_valence_edge_in_hse06_ev": 3.66, "below_conduction_edge_in_hse06_ev": 1.59}, {"from_charge": "−1", "to_charge": "0", "above_valence_edge_in_hse06_ev": 1.63, "below_conduction_edge_in_hse06_ev": 3.62}, {"from_charge": "−1", "to_charge": "−2", "above_valence_edge_in_hse06_ev": 4.01, "below_conduction_edge_in_hse06_ev": 1.24}, {"from_charge": "−2", "to_charge": "−1", "above_valence_edge_in_hse06_ev": 2.04, "below_conduction_edge_in_hse06_ev": 3.21}], "u_by_charge_in_hse06_ev": {"+1": 0.46, "0": -0.69, "−1": 0.33}, "states_in_hse06": [{"charge": "+2", "unpaired_electrons": 0, "carriers": "on or beside the defect", "lowest_of_the_charges_tried_at_fermi_levels": "below 2.88 eV", "formation_energy_in_r2scan_ev": 4.39, "correction_included_in_hse06_ev": 0.26, "bonds_of_the_added_C": "O at 1.25, Hf at 2.27 Å", "new_bonds_between_anions": ["O63–C110 at 1.25 Å"], "other_minima": [{"uncorrected_energy_over_this_in_hse06_ev": 0.76, "unpaired_electrons": 0}], "unpaired_electrons_tried_in_either_method": [0, 2], "starts": {"HSE06": 2, "r²SCAN": 16}, "largest_force_ev_per_angstrom": 0.023, "relaxed_positions_of_atoms_that_moved_over_0.15_angstrom": {"Hf1": [2.3, 10.58, 6.88], "Hf9": [6.81, 11.46, 2.82], "Hf10": [2.41, 1.13, 8.97], "Hf18": [10.97, 1.15, 10.8], "La22": [5.35, 8.85, 0.67], "La23": [3.26, 9.77, 3.81], "La24": [3.6, 1.04, 1.87], "La25": [9.02, 1.28, 4.77], "La26": [11.14, 3.24, 7.79], "La27": [3.73, 6.11, 3.13], "La29": [2.29, 5.3, -0.82], "La31": [1.05, 1.21, 5.03], "La32": [8.26, 0.87, 8.91], "La36": [9.03, 10.17, 12.15], "La37": [8.25, 2.14, 0.93], "La39": [1.72, 9.75, 10.47], "O41": [5.41, 4.26, 2.22], "O45": [3.66, 5.99, 0.76], "O46": [4.15, 14.11, 3.89], "O49": [4.73, 4.39, 10.57], "O50": [6.08, 1.45, 1.9], "O52": [8.48, 0.14, 2.09], "O56": [1.16, -1.3, 5.2], "O58": [9.02, 0.41, 11.17], "O59": [0.79, 2.07, 9.59], "O60": [9.79, 2.71, 9.95], "O61": [3.05, 11.06, 8.82], "O62": [11.98, 11.53, -0.09], "O63": [2.9, 12.62, 11.1], "O64": [1.41, 3.6, 0.28], "O67": [3.28, 5.65, 8.45], "O73": [10.09, 4.27, 1.57], "O74": [-0.35, -2.11, 2.42], "O76": [3.74, 2.25, 7.99], "O77": [10.61, -0.02, 9.1], "O79": [10.83, 9.37, 10.41], "O80": [1.23, 7.22, 9.86], "O81": [12.9, 1.75, 2.63], "O83": [10.96, 11.99, 3.86], "O84": [3.68, 11.42, 5.61], "O86": [1.53, 0.59, 7.27], "O87": [7.29, 9.63, 1.86], "O91": [5.81, 0.73, 8.86], "O95": [6.85, 9.77, -0.91], "O97": [6.58, 0.99, 4.38], "O101": [2.18, 11.16, 2.22], "O102": [6.0, 3.49, 5.53], "O104": [-1.92, 8.4, 4.0], "O105": [2.44, 7.89, 2.74], "O107": [10.61, 1.77, 6.31], "O108": [4.9, 10.86, 2.39], "C110": [3.76, 1.5, 10.96]}}, {"charge": "+1", "unpaired_electrons": 1, "carriers": "on or beside the defect", "lowest_of_the_charges_tried_at_fermi_levels": "above 2.88 eV and below 2.99 eV", "formation_energy_in_r2scan_ev": 6.43, "correction_included_in_hse06_ev": 0.06, "bonds_of_the_added_C": "O at 1.33, Hf at 2.15, Hf at 2.31 Å", "new_bonds_between_anions": ["O63–C110 at 1.33 Å"], "atoms_with_most_spin": [{"atom": "C110", "spin": 0.56}, {"atom": "O63", "spin": 0.2, "from_the_added_atom_angstrom": 1.3, "bonds": "C at 1.33, Hf at 2.21, La at 2.57, La at 2.97 Å"}], "unpaired_electrons_tried_in_either_method": [1, 3], "starts": {"HSE06": 1, "r²SCAN": 16}, "largest_force_ev_per_angstrom": 0.044, "relaxed_positions_of_atoms_that_moved_over_0.15_angstrom": {"Hf1": [2.32, 10.57, 6.87], "Hf9": [6.82, 11.46, 2.79], "Hf10": [2.4, 1.12, 9.0], "Hf18": [10.97, 1.18, 10.81], "Hf20": [5.16, 2.48, 9.61], "La22": [5.38, 8.85, 0.64], "La23": [3.28, 9.8, 3.78], "La24": [3.6, 1.02, 1.73], "La25": [9.04, 1.32, 4.74], "La27": [3.74, 6.11, 3.13], "La29": [2.32, 5.24, -0.85], "La31": [1.07, 1.21, 5.03], "La34": [5.36, 0.75, 6.28], "La36": [9.05, 10.2, 12.12], "La37": [8.22, 2.15, 0.89], "La39": [1.75, 9.83, 10.49], "O41": [5.41, 4.27, 2.21], "O45": [3.65, 5.96, 0.76], "O46": [4.14, 14.08, 3.83], "O50": [6.08, 1.45, 1.87], "O52": [8.49, 0.14, 2.08], "O56": [1.19, -1.3, 5.17], "O58": [9.02, 0.43, 11.14], "O59": [0.77, 2.09, 9.57], "O60": [9.79, 2.73, 9.96], "O61": [3.05, 11.04, 8.79], "O62": [11.89, 11.51, -0.06], "O63": [2.81, 12.54, 11.08], "O64": [1.34, 3.63, 0.27], "O67": [3.3, 5.64, 8.45], "O70": [3.36, 8.75, 6.65], "O73": [10.09, 4.31, 1.57], "O74": [-0.33, -2.12, 2.45], "O76": [3.73, 2.25, 8.02], "O77": [10.67, -0.02, 9.11], "O79": [10.86, 9.37, 10.4], "O80": [1.22, 7.16, 9.83], "O81": [12.9, 1.74, 2.62], "O83": [10.97, 11.99, 3.87], "O84": [3.72, 11.39, 5.6], "O86": [1.55, 0.57, 7.25], "O87": [7.31, 9.63, 1.84], "O91": [5.93, 0.78, 8.69], "O95": [6.87, 9.81, -0.92], "O97": [6.6, 1.0, 4.34], "O101": [2.19, 11.15, 2.15], "O102": [5.97, 3.48, 5.52], "O104": [-1.93, 8.41, 4.03], "O105": [2.45, 7.89, 2.74], "O107": [10.61, 1.78, 6.32], "O108": [4.91, 10.85, 2.33], "C110": [3.82, 1.31, 10.82]}}, {"charge": "0", "unpaired_electrons": 2, "carriers": "on or beside the defect", "formation_energy_in_r2scan_ev": 8.94, "bonds_of_the_added_C": "Hf at 2.21, Hf at 2.40, La at 2.54 Å", "atoms_with_most_spin": [{"atom": "C110", "spin": 1.57}], "other_minima": [{"uncorrected_energy_over_this_in_hse06_ev": 0.02, "unpaired_electrons": 0}, {"uncorrected_energy_over_this_in_hse06_ev": 0.4, "unpaired_electrons": 0}], "unpaired_electrons_tried_in_either_method": [0, 2], "starts": {"HSE06": 3, "r²SCAN": 19}, "largest_force_ev_per_angstrom": 0.026, "relaxed_positions_of_atoms_that_moved_over_0.15_angstrom": {"La24": [3.32, 1.3, 1.48], "O79": [11.14, 9.28, 10.34], "O80": [1.18, 6.66, 9.66], "C110": [3.86, 1.53, 10.79]}}, {"charge": "−1", "unpaired_electrons": 1, "carriers": "on or beside the defect", "formation_energy_in_r2scan_ev": 10.83, "correction_included_in_hse06_ev": 0.07, "bonds_of_the_added_C": "Hf at 2.13, Hf at 2.29, La at 2.41, La at 3.22 Å", "atoms_with_most_spin": [{"atom": "C110", "spin": 0.75}], "unpaired_electrons_tried_in_either_method": [1], "starts": {"HSE06": 1, "r²SCAN": 15}, "largest_force_ev_per_angstrom": 0.027, "relaxed_positions_of_atoms_that_moved_over_0.15_angstrom": {"La28": [5.22, 10.5, 9.4], "La37": [7.58, 2.18, 0.81], "O74": [0.3, -2.12, 2.76], "O79": [11.15, 9.3, 10.32], "C110": [3.99, 1.36, 10.68]}}, {"charge": "−2", "unpaired_electrons": 0, "lowest_of_the_charges_tried_at_fermi_levels": "above 2.99 eV", "formation_energy_in_r2scan_ev": 13.13, "correction_included_in_hse06_ev": 0.29, "bonds_of_the_added_C": "Hf at 2.09, Hf at 2.19, La at 2.38, La at 2.71 Å", "unpaired_electrons_tried_in_either_method": [0], "starts": {"HSE06": 1, "r²SCAN": 7}, "largest_force_ev_per_angstrom": 0.053, "relaxed_positions_of_atoms_that_moved_over_0.15_angstrom": {"Hf10": [2.45, 1.33, 9.16], "La28": [5.21, 10.84, 9.6], "La32": [8.51, 1.04, 8.64], "La33": [7.65, 8.09, 9.48], "La37": [7.56, 2.14, 0.78], "O48": [5.92, 10.21, 7.04], "O57": [7.31, 10.42, 4.47], "O61": [3.04, 11.11, 8.83], "O66": [0.9, 9.48, 7.89], "O74": [0.25, -2.12, 2.75], "O79": [11.14, 9.3, 10.33], "O80": [1.16, 6.67, 9.66], "O84": [3.65, 11.47, 5.62], "O91": [6.21, 0.82, 8.62], "O92": [3.77, 9.56, 11.03], "O104": [-1.93, 8.5, 3.92], "C110": [4.08, 1.25, 10.62]}}]}